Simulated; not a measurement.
{"formula": "Zr3TiN4", "space_group": "R-3m", "property": "surface energy and work function", "of": {"face": "(0 1 -1 8)", "termination": "Zr3TiN4, with Zr3TiN4 at 2.25 Å beneath it as cut"}, "method": {"name": "r²SCAN on a slab", "program": "dft", "known_error": "In our r²SCAN tests, work functions were 0.2 eV too low on average and up to 0.7 (37 faces of 16 crystals), and five elements' mean surface energies within 21% of measurement; compounds' are untested."}, "notes": ["The surface stress is rough: in our test on one face of a metal, it went from 0.8 to 1.9 N/m with the mesh and the thickness.", "The cut breaks 24.6 Zr–Zr (3.19 to 3.26 Å), 14.8 Zr–N (2.27 to 2.28 Å), 9.9 Zr–Ti (3.11 Å), 4.9 Ti–N (2.19 Å) and 4.9 Ti–Ti (3.19 Å) bonds per nm², for the two new faces together.", "The slab is bare and stoichiometric. A learned potential (PET-OMat) chose its cut and starting positions, from which r²SCAN relaxed it. A reconstruction may have been missed, and no other thickness was tried."], "values": {"surface_energy_J_per_m2": 1.51, "work_function_eV": 2.25, "tensile_surface_stress_averaged_over_directions_N_per_m": 4.1, "outer_atoms_move_out_from_slab_middle_A": {"N": {"least": -0.03, "greatest": 0.12}, "Zr": -0.08, "Ti": -0.25}}, "structure": {"cell": {"a": 3.188, "c": 31.149}, "sites": [["Zr", "3a", 0, 0, 0], ["Zr", "6c", 0, 0, 0.2471], ["Ti", "3b", 0, 0, 0.5], ["N", "6c", 0, 0, 0.1288], ["N", "6c", 0, 0, 0.3766]], "relaxed_in": "r²SCAN", "starting_structure": "a calculated one from the Alexandria database", "slab": {"atoms": 40, "thickness_A": 11.3, "surface_cell": {"a": 3.19, "b": 12.73, "gamma": 90.0}}}, "ground_state": {"method": "r²SCAN", "program": "dft", "energy_above_hull_meV_per_atom": 48, "magnetic_order": "none"}, "run_times": {"this_property": ["The learned potential PET-OMat, first guess at the structure, which DFT may not use (8 atoms): 10 s on 4 vCPUs (Intel Xeon).", "The learned potential PET-OMat, screening and relaxations of candidate slabs, 3 runs (at most 112 atoms): from 23 s (1 face) to 2.5 min (14 faces) on 16 vCPUs (AMD EPYC), summing to 3.9 min.", "r²SCAN relaxation in a fixed cell, 4 runs (cell with vacuum): from 18 s (16 atoms, 84 k-points, 6 steps) to 45 s (32 atoms, 48 k-points, 6 steps) on 16 vCPUs (AMD EPYC), summing to 2.2 min.", "r²SCAN single point, 2 runs: 3.8 min (8 atoms, 2,465 k-points) and 3.9 min (40 atoms, 85 k-points, cell with vacuum) on 4 vCPUs.", "r²SCAN single point, 5 runs: from 18 s (16 atoms, 170 k-points, cell with vacuum) to 46 s (16 atoms, 1,190 k-points) on 16 vCPUs (AMD EPYC), summing to 2.7 min.", "Together these used 2.9 vCPU-hours.", "These runs were for 4 cuts of its faces together."]}}